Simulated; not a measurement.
{"formula": "KTl2AuO2", "space_group": "Pnnm", "property": "refractive index and optical absorption", "method": {"name": "r²SCAN+rVV10 by independent particles, moved to HSE06's gap, without excitons, local fields, phonons or spin–orbit coupling", "program": "dft", "known_error": "In our tests on 54 crystals with direct gaps over 1.2 eV, it missed the refractive index measured below the gap by 3% on average, while Abbe numbers were about a quarter too high, and absorption near the edge was often only half the measured."}, "notes": ["If p, d or f levels of Tl and Au form a band edge, spin–orbit coupling mixes them, which can brighten a weak or forbidden transition, though not one that parity forbids, and can shrink the spread between polarisations.", "The remaining notes are on the crystal's structure and ground state.", "With spin–orbit coupling a gap in r²SCAN+rVV10 is usually too narrow, so it needn't be nearer the real one than the gap without."], "caution": "Some of these results are doubtful; see the notes after them.", "values": {"refractive_index_at_long_wavelengths": 2.49, "electronic_permittivity": 6.22, "refractive_index_at_589_nm": 2.76, "refractive_index_at_589_nm_by_polarisation": {"along a": 2.6, "along b": 2.76, "along c": 2.92}, "birefringence_at_long_wavelengths": 0.129, "birefringence_at_589_nm": 0.32, "abbe_number": null, "onset_of_direct_absorption_at_1_per_μm_eV": 1.36, "onset_above_band_gap_eV": 0.39, "onset_of_direct_absorption_at_10_per_μm_eV": 2.75, "direct_absorption_at_589_nm_per_μm": 2.6, "efficiency_of_an_ideal_solar_cell_0.5_μm_thick_by_direct_absorption_percent": 18.7}, "structure": {"cell": {"a": 6.532, "b": 11.724, "c": 3.491}, "sites": [["K", "2a", 0, 0, 0], ["Tl", "4g", 0.3368, 0.231, 0], ["Au", "2c", 0, 0.5, 0], ["O", "4g", 0.2478, 0.6024, 0]], "relaxed_in": "r²SCAN+rVV10", "starting_structure": "a calculated one, made by putting other elements into a structure from the Materials Project or the Crystallography Open Database and relaxing it with the learned potential PET-OMat"}, "ground_state": {"method": "r²SCAN+rVV10", "program": "dft", "energy_above_hull_meV_per_atom": 96, "magnetic_order": "none"}, "notes_on_the_results": {"notes": ["Every transition is moved up by 0.55 eV, which makes the least direct gap 1.33 eV, as in HSE06. The band gap in HSE06 is 0.97 eV, and without phonons nothing is absorbed between the two.", "The transition across r²SCAN+rVV10's least direct gap, at Γ, is weak: its Kane energy 2|p|²/m is 0.21 eV, as a mean over polarisations (0.64 along a, 0.00 along b and 0.00 along c). The first transition at that point whose mean Kane energy is 1 eV or more lies 1.85 eV higher.", "Some polarisation reaches 1 per μm at 1.33 eV, and at 2.28 eV all of them do, a spread of 0.95 eV. By axis, it is first reached at 1.33 eV along a, 1.85 eV along b and 2.28 eV along c.", "Up to 8 eV, the mean ε₂, smoothed by 0.1 eV, has peaks of 6.2 at 3.5 eV and 7.3 at 4.7 eV.", "Light of 589 nm lies above the direct gap, so the index there is the real part of a complex one, which we haven't tested and which can change fast with the wavelength. The mean index rises by 0.2312 from 656 to 486 nm, for an Abbe number of 7.6, which doesn't count, since the crystal absorbs at or near those wavelengths.", "Sunlight (AM1.5G) offers 49.9 mA/cm² above the band gap of 0.97 eV, of which a film 500 nm thick on a mirror, with no reflection at its front, absorbs 30.4 by direct transitions. With only the radiative loss of a perfect absorber with that gap, a film's efficiency would be 18.7%. With so indirect a gap a real film also absorbs with a phonon's help, as silicon does, and could be far more efficient.", "Spin–orbit coupling, which is left out, narrows the least direct gap by 0.11 eV, and may move the onsets by as much.", "The onsets share the error of HSE06's gap. In our tests on 27 semiconductors to which it gave under 1 eV, HSE06 missed the measured gap by 0.2 eV on average.", "The remaining notes are on the crystal's structure and ground state.", "In our tests on compounds of Rh, Ir, Pd, Pt or Au with oxygen or a halogen, so narrow a gap in r²SCAN+rVV10 was typically 45 to 65% narrower than HSE06's, which may itself be too wide."]}, "run_times": {"this_property": ["HSE06 single point with band energies (12 atoms, 64 k-points, bands at 2 k-points): 21 s on 16 vCPUs (Intel Xeon).", "r²SCAN+rVV10 single point with independent-particle optics (12 atoms, 150 k-points, 117 bands, k·p interpolation between the k-points): 75 s on 4 vCPUs (Intel Xeon).", "r²SCAN+rVV10 single point with independent-particle optics (12 atoms, 150 k-points, 1 k-point for the optics, 18 empty bands): 32 s on 4 vCPUs (Intel Xeon).", "Together these used 13 vCPU-minutes."]}}